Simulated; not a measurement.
{"formula": "Ag2Ga5Al4", "space_group": "C2/m", "property": "relaxed structure and formation energy", "method": {"name": "r²SCAN", "program": "dft", "known_error": "On alloys and other crystals with few anions or none in our tests, it missed measured formation enthalpies by 0.05 eV per atom and volumes by 1.5% on average. Its competing phases and elements may have used any of our builds. Put on one zero, their energies agreed within 0.13 meV per atom in nine of ten, but about one magnetic run in fifty ended in another state."}, "notes": ["The hull is built from a list of measured and predicted phases of these elements, in the same method. Most of those were relaxed by a learned potential and then loosely by DFT, which in a few left the potential's cell as it was.", "In our tests the cohesive energies of 22 transition metals missed by 0.4 eV per atom on average, and a compound carries its elements' errors in proportion.", "The states at the Fermi level are averaged over about 0.1 eV.", "A label such as Ga1 counts that element's sites, in the structure's order.", "The formation energy is relative to fcc Ag, α-Ga and fcc Al.", "Our list of phases has no other structure of this formula, so none was compared."], "values": {"formation_energy_eV_per_atom": 0.115, "energy_above_hull_meV_per_atom": 130, "cohesive_energy_eV_per_atom": 3.0, "band_gap_eV": 0.0, "states_at_fermi_level_per_eV_per_atom": 0.33, "unenhanced_sommerfeld_coefficient_mJ_per_K2_per_mol_of_atoms": 0.77, "density_g_per_cm3": 5.79, "volume_Å3_per_atom": 17.53, "magnetic_order": "none", "dimensions_of_bonding": 3, "is_polar": false, "nearest_neighbours_Å": {"Ag–Ga": 2.66, "Ga–Ga": 2.68, "Ag–Al": 2.69, "Ga–Al": 2.7}, "neighbours": {"Ag": "3 Ga (1 at 2.66 and 2 at 3.45 Å), 4 Al (3 at 2.69 and 1 at 2.78 Å) and 3 Ag (1 at 2.77 and 2 at 2.90 Å)", "Ga1": "4 Al at 2.86 Å, 6 Ga (2 at 2.90 and 4 at 3.07 Å) and 4 Ag at 3.45 Å", "Ga2": "5 Ga (1 at 2.68, 2 at 2.77 and 2 at 2.90 Å) and 5 Al (1 at 2.70, 2 at 2.76 and 2 at 2.83 Å)", "Ga3": "1 Ag at 2.66 Å, 7 Ga at 2.68 to 3.07 Å and 1 Al at 2.98 Å", "Al1": "2 Ag at 2.69 Å, 3 Ga (1 at 2.70 and 2 at 2.83 Å) and 6 Al (2 at 2.86, 2 at 2.90 and 2 at 3.01 Å)", "Al2": "2 Ag at 2.69 and 2.78 Å, 5 Ga (2 at 2.76, 2 at 2.86 and 1 at 2.98 Å) and 4 Al (2 at 2.90 and 2 at 3.01 Å)"}, "lowest_mixture_of_other_formulas": [{"formula": "Ga", "share_of_atoms": 0.455}, {"formula": "AgAl", "space_group": "Pmmn", "share_of_atoms": 0.364, "formation_energy_eV_per_atom": -0.043, "structure_is_from": "Alexandria"}, {"formula": "Al", "share_of_atoms": 0.182}], "energy_above_that_mixture_meV_per_atom": 130}, "structure": {"cell": {"a": 17.342, "b": 2.905, "c": 7.684, "beta": 94.85}, "sites": [["Ag", "4i", 0.4386, 0, 0.3721], ["Ga", "2a", 0, 0, 0], ["Ga", "4i", 0.2139, 0, 0.2111], ["Ga", "4i", 0.3503, 0, 0.072], ["Al", "4i", 0.1845, 0, 0.5508], ["Al", "4i", 0.4161, 0, 0.7257]], "relaxed_in": "r²SCAN", "before_relaxation": {"source": "a calculated one from the Alexandria database", "space_group": "C2/m", "cell": {"a": 17.255, "b": 2.862, "c": 8.235, "beta": 97.13}, "sites": [["Ag", "4i", 0.4363, 0, 0.3738], ["Ga", "2a", 0, 0, 0], ["Ga", "4i", 0.2158, 0, 0.2096], ["Ga", "4i", 0.3523, 0, 0.07], ["Al", "4i", 0.185, 0, 0.5396], ["Al", "4i", 0.4198, 0, 0.7206]]}}, "notes_on_the_results": {"notes": ["DFT reaches this structure both by itself and after a learned potential has taken the relaxation's first steps. No distortion of lower symmetry was looked for, except any that an order of spins or orbitals brings, so the crystal may be unstable against one.", "No moments survive from a start with parallel spins."]}, "run_times": {"relaxation_and_ground_state": ["The learned potential PET-MAD, first guess at the structure, which DFT may not use (11 atoms): 14 s on 4 vCPUs (AMD EPYC).", "r²SCAN single point, 3 runs (11 atoms): from 17 s (60 k-points, spin-polarised) to 27 s (192 k-points, light settings) on 4 vCPUs (Intel Xeon), summing to 61 s.", "r²SCAN single point, 2 runs (11 atoms): 6 s (576 k-points) and 11 s (192 k-points, spin-polarised, light settings) on 16 vCPUs.", "r²SCAN relaxation, 4 runs (11 atoms): from 7 s (80 k-points, 5 steps) to 17 s (576 k-points, 7 steps) on 16 vCPUs, summing to 48 s.", "r²SCAN single point with band energies (11 atoms, 270 k-points, bands at 333 k-points): 13 s on 16 vCPUs (AMD EPYC).", "Together these used 26 vCPU-minutes."]}}